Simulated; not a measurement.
{"formula": "Sr3InN", "space_group": "Pm-3m", "property": "orbital make-up of the electronic states", "method": {"name": "r²SCAN+rVV10, with Löwdin's projections of the states", "program": "our DFT code", "known_error": "In our tests on 61 crystals, our DFT code and VASP agreed within 0.05 eV on a centre and 1 point on a share nine times in ten, but another choice of orbitals often changes a share by 10 to 60% of itself, and typically moves a centre by 0.1 eV, or by 0.3 for an early metal's d and 0.7 for a metal's p."}, "notes": ["Our DFT code projects the states on free atoms' orbitals, made orthogonal by Löwdin's method, and our own script averages over energy, so counts and shares are approximate.", "A shell's centre is the mean energy of the middle 80% of its filled states, over all its element's atoms, and its marks are the means around their 10% and 90% points. Its count includes its share of the bonds, so a formally empty shell has one too.", "What a shell has below the lowest energy that is counted, as in the 2s bands of N, O and F, is left out, so its count can be short.", "Energies are from the Fermi level, and states are counted down to −12 eV, or −17 for In 5s. A shell may have gaps between its marks, so its centre is a mean and needn't be a level. Weight in a distant band can pull a mark far out, and the centre too.", "Densities of states are of both spins, and are converged to about 5%, except beside narrow peaks and in dips. Those at the Fermi level are averaged over about 0.1 eV, so beside a steep edge they take in its tail.", "The rest of the states lies in shells that aren't named, such as most elements' outer s, or in no orbital, as between the atoms. Most metals' empty p shells aren't projected on, so their neighbours' counts and shares take in part of that weight.", "The empty d shell of Sr is projected on for the shares, and not for the counts.", "The d shell of Sr is wide enough to take in part of the neighbours' states, so its weight at the Fermi level can be too high.", "These states are calculated without spin–orbit coupling, which would split In 5p.", "The remaining notes are on the crystal's structure and ground state.", "r²SCAN+rVV10 can give a metal moments that are too large, or that the real one lacks, and can choose the wrong order."], "caution": "The crystal's structure or ground state is in some doubt; see the notes after the results.", "values": {"filled_shells": {"In 5s": {"electrons_per_atom": 1.7, "centre_eV": -5.05, "lower_mark_eV": -5.7, "upper_mark_eV": -3.9}, "In 5p": {"electrons_per_atom": 3.1, "centre_eV": -0.83, "lower_mark_eV": -1.9, "upper_mark_eV": -0.2}, "N 2p": {"electrons_per_atom": 4.8, "centre_eV": -1.18, "lower_mark_eV": -2.1, "upper_mark_eV": -0.5}}, "states_at_the_fermi_level_per_eV_per_atom": 0.55, "mean_states_per_eV_per_atom_in_ranges_from_the_fermi_level": {"−1.5 to 0 eV": 0.89, "−0.3 to 0 eV": 0.6, "0 to 0.3 eV": 0.56, "0 to 1.5 eV": 0.29}, "shares_at_the_fermi_level_percent": {"In 5p": 48, "Sr 4d": 39, "N 2p": 8, "In 5s": 1, "the rest": 5}, "states_at_the_fermi_level_per_eV_per_atom_of_its_element": {"Sr 4d": 0.35, "In 5s": 0.018, "In 5p": 1.31, "N 2p": 0.21}}, "structure": {"cell": {"a": 5.256}, "sites": [["Sr", "3c", 0, 0.5, 0.5], ["In", "1a", 0, 0, 0], ["N", "1b", 0.5, 0.5, 0.5]], "relaxed_in": "r²SCAN+rVV10", "starting_structure": "a calculated one from the Alexandria database"}, "ground_state": {"method": "r²SCAN+rVV10", "program": "our DFT code", "energy_above_hull_meV_per_atom": 52, "magnetic_order": "antiferromagnetic"}, "notes_on_the_results": {"notes": ["Within 1.5 eV of the Fermi level the density of states, per eV and atom and averaged over about 0.1 eV, is highest (1.49) at −0.70 eV. It stays above half of that from −1.08 to −0.28 eV. Within 1.5 eV of the Fermi level it is lowest (0.025) at +1.00 eV.", "The remaining notes are on the crystal's structure and ground state.", "In its magnetic order, a distortion strains the crystal by up to 1.2%, which is averaged out in the structure that is given."]}, "run_times": {"this_property": ["Our DFT code, r²SCAN+rVV10 single point with density of states, 2 runs (10 atoms, 196 k-points, 1,183-point k-mesh for the density of states, spin-polarised): 29 to 31 s each on 16 vCPUs (AMD EPYC).", "Of these, the runs added for the analysis of the shells (methods run: r²SCAN+rVV10) used 8.3 vCPU-minutes.", "Of these, the runs added for the analysis of the Fermi level (methods run: r²SCAN+rVV10) used 7.7 vCPU-minutes.", "A calculation may also rest on runs that weren't added for it."]}}